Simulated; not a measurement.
{"material": "amorphous Sn₅₁Ga₄₉ oxide", "nominal_atomic_percent": {"Ga": 17.79, "O": 63.7, "Sn": 18.51}, "how_its_cells_were_made": "The learned potential PET-MAD-S 1.6 cooled 6 melts of about 101 atoms (starting temperature 3200 to 3600 K) at 70 to 230 K/ps, with its pressure corrected to DFT's, to 45% of their starting temperature, and then to 300 K in a few ps. VASP, in r²SCAN+rVV10 without spin, then relaxed each glass's atoms and volume at 0 K. Springs kept the hot anions from pairing. So fast a quench leaves more disorder than a real glass has, and the composition may really crystallise or unmix.", "cell": "Number 5 of 6. One cell's values scatter about the glass's.", "atoms_in_the_cell": {"Ga": 18, "O": 65, "Sn": 19}, "structure": {"method": "A learned potential's quench, last relaxed in r²SCAN+rVV10 by our DFT code.", "cubic_cell_side_angstrom": 10.704, "positions_angstrom": {"Ga": [[9.48, 10.41, 5.85], [7.75, 8.03, 4.95], [0.97, 7.58, 1.53], [10.69, 3.73, 4.64], [4.61, 3.3, 4.99], [3.19, 2.77, 10.43], [6.8, 6.7, 7.85], [0.91, 10.44, 3.68], [2.8, 10.64, 8.92], [1.27, 1.39, 6.34], [7.38, 10.0, 7.4], [4.89, 7.26, 5.14], [3.28, 10.38, 1.28], [8.84, 6.17, 2.62], [4.74, 8.48, 9.73], [6.16, 3.98, 10.64], [4.24, 5.34, 8.51], [2.5, 2.37, 2.71]], "O": [[4.5, 1.66, 5.93], [6.55, 0.83, 1.35], [1.05, 0.23, 9.67], [8.69, 10.33, 0.37], [1.91, 6.81, 3.07], [7.69, 6.31, 4.06], [10.21, 7.41, 2.81], [8.58, 9.63, 4.41], [3.49, 1.7, 8.84], [0.68, 5.38, 5.27], [6.89, 5.15, 9.39], [1.54, 3.29, 9.67], [10.48, 4.71, 0.54], [5.62, 3.95, 1.67], [0.92, 7.6, 6.89], [2.47, 0.71, 3.76], [6.33, 3.66, 4.4], [4.2, 4.05, 7.02], [5.92, 6.02, 6.13], [9.11, 3.51, 5.65], [1.67, 9.47, 1.62], [4.81, 7.53, 0.63], [0.1, 0.67, 5.09], [3.26, 8.85, 8.45], [5.1, 6.95, 8.58], [9.31, 9.45, 7.46], [8.24, 7.45, 9.02], [4.36, 2.2, 3.38], [4.01, 10.14, 10.36], [1.5, 3.13, 5.86], [0.66, 2.8, 3.14], [9.55, 3.64, 8.73], [5.96, 2.34, 9.74], [6.07, 8.42, 4.24], [8.25, 6.43, 0.88], [2.19, 0.02, 7.06], [10.17, 10.49, 2.54], [10.54, 1.61, 7.47], [4.38, 9.8, 2.61], [6.4, 0.65, 3.88], [3.22, 6.86, 5.88], [2.84, 1.46, 1.07], [3.32, 4.49, 4.38], [6.79, 3.26, 7.11], [6.05, 0.31, 8.18], [9.52, 4.57, 3.21], [8.57, 1.25, 9.06], [8.4, 1.99, 2.85], [8.02, 0.74, 6.34], [10.39, 8.34, 0.26], [6.58, 9.25, 9.94], [4.72, 6.57, 3.25], [2.39, 5.53, 8.22], [8.12, 3.6, 0.56], [7.45, 8.76, 2.0], [2.12, 6.47, 0.52], [10.39, 6.15, 9.06], [9.48, 7.52, 5.53], [1.39, 9.0, 4.72], [6.97, 8.35, 6.71], [4.26, 4.28, 10.01], [10.48, 1.71, 0.64], [8.33, 5.82, 7.13], [4.15, 9.3, 5.52], [2.69, 3.89, 1.57]], "Sn": [[8.81, 5.09, 9.99], [8.26, 8.33, 0.12], [6.97, 0.61, 10.12], [8.6, 2.42, 7.33], [9.74, 3.17, 1.79], [7.5, 4.84, 5.53], [6.36, 2.44, 2.71], [4.47, 0.22, 4.37], [1.26, 5.27, 9.92], [5.54, 8.17, 2.31], [8.05, 10.65, 2.73], [3.28, 5.5, 2.47], [5.19, 2.16, 7.8], [9.73, 7.4, 7.56], [2.43, 4.95, 6.22], [0.04, 10.32, 0.61], [0.51, 7.23, 4.58], [2.53, 8.75, 6.57], [10.64, 2.03, 9.4]]}}, "density": {"method": "The volume that VASP's r²SCAN+rVV10 gave after the learned potential's quench.", "known_error": "It was 4% from the measured density (root mean square) in 45 oxide glasses and dense films.", "g_per_cm3": 6.16}, "thermal_conductivity": {"method": "Calculated by the harmonic theory of Allen and Feldman, in r²SCAN+rVV10 without spin, by our plane-wave PAW DFT code. That relaxed the cell's atoms again at its volume, to 0.003 eV/Å, and found its force constants by perturbation theory, at 500 eV and Γ. They were interpolated to 4×4×4 wavevectors, with the long-ranged forces of the Born charges. A mode's diffusivity sums its couplings to the others by the heat flux, and we gave that sum's delta function a Gaussian's standard deviation of 1.1 meV, which is four spacings of the lower half of the modes. The modes have Bose–Einstein statistics, and the structure is frozen at every temperature. Anharmonicity, the long free paths of sound waves, any electrons' heat and a film's interfaces are left out.", "known_error": "It usually reads low, and it failed its check on films. For about 55 bulk oxide glasses at room temperature, it gave a median 0.8 of the measured value, and 0.65 to 1.1 for eight in ten. About a quarter of those were measured as diffusivities, which we multiplied by our own heat capacities. For 19 oxide and nitride films the median was 0.8 too, but that range was 0.5 to 1.6, and it predicted the changes between one laboratory's films no better than assuming none. In–Zn and In–Ga–Zn oxides read 0.45 to 0.75, and no oxide of Hf or Zr could be checked. Other temperatures are nearly unchecked, and the cold values can be much lower still, as Si₃N₄'s was at 100 K.", "at_300_k_w_per_m_k": 0.882, "along_x_y_and_z_at_300_k_w_per_m_k": [0.843, 0.903, 0.9], "by_temperature_w_per_m_k": {"100 K": 0.462, "150 K": 0.627, "200 K": 0.742, "250 K": 0.824, "300 K": 0.882, "400 K": 0.954, "500 K": 0.995, "600 K": 1.02}}, "dielectric_response": {"method": "Perturbation theory in r²SCAN+rVV10 by our DFT code, on a shifted 2×2×2 mesh, with the ions' part from the harmonic modes at Γ. One soft mode can dominate that part in a cell.", "known_error": "These weren't themselves checked against measurements. In 356 oxide cells both constants were a median 2% above those of a method in VASP, whose static constant erred by about 25% against measured oxides. That one was 1.6 to 1.8 times too high for five of nine films with much La or Zr, and only 0.4 to 0.6 of the four highest measured constants, those of Nb₂O₅, SrTa₂O₆, LaLuO₃ and a bismuth borate.", "electronic_dielectric_constant": 4.07, "static_dielectric_constant": 13.1, "mean_born_charges_e": {"Ga": 3.09, "O": -2.06, "Sn": 4.11}}, "notes_on_the_results": {"remarks": ["1 of the 6 melts showed Bragg peaks at first, and ended amorphous only when cooled again, faster."]}, "run_times": ["r²SCAN+rVV10 relaxation, perturbation theory with a field and Allen–Feldman sums in our DFT code (102 atoms): 587 s on 16 vCPUs (AMD EPYC)."]}